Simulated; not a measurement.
{"formula": "Tl7Ag36Te22", "space_group": "Fm-3m", "property": "relaxed structure and formation energy", "method": {"name": "r²SCAN+rVV10", "program": "our DFT code"}, "notes": ["A learned potential took the relaxation's first steps, and DFT finished it. No distortion of lower symmetry was looked for, except any that an order of spins or orbitals brings, so the crystal may be unstable against one.", "The values with spin–orbit coupling rest on a further run, with no atom moved. All the others leave it out. In our tests on six compounds, our DFT code and VASP differed by 0.01 eV per atom on average in the coupling's effect on the formation energy.", "The hull is built from a list of measured and predicted phases of these elements, in the same method. Most of those were relaxed by a learned potential and then loosely by DFT, which in a few left the potential's cell as it was.", "In our tests the cohesive energies of 22 transition metals missed by 0.4 eV per atom on average, and a compound carries its elements' errors in proportion.", "Without spin–orbit coupling, which lowers free atoms of Tl, Pb, Bi and Po, the cohesive energy is too high.", "The states at the Fermi level are averaged over about 0.1 eV.", "A label such as Tl1 counts that element's sites, in the structure's order.", "The formation energy is relative to hcp Tl, fcc Ag and trigonal Te.", "Our list of phases has no other structure of this formula, so none was compared."], "structure": {"cell": {"a": 18.605}, "sites": [["Tl", "4a", 0, 0, 0], ["Tl", "24e", 0.2348, 0, 0], ["Ag", "48h", 0, 0.1941, 0.1941], ["Ag", "96k", 0.1318, 0.1318, 0.258], ["Te", "8c", 0.25, 0.25, 0.25], ["Te", "32f", 0.1088, 0.1088, 0.1088], ["Te", "48i", 0.5, 0.156, 0.156]], "relaxed_in": "r²SCAN+rVV10", "before_relaxation": {"source": "a measured one from the Crystallography Open Database", "space_group": "Fm-3m", "cell": {"a": 18.731}, "sites": [["Tl", "4a", 0, 0, 0], ["Tl", "24e", 0.2306, 0, 0], ["Ag", "48h", 0, 0.192, 0.192], ["Ag", "96k", 0.1322, 0.1322, 0.2576], ["Te", "8c", 0.25, 0.25, 0.25], ["Te", "32f", 0.1094, 0.1094, 0.1094], ["Te", "48i", 0.5, 0.1587, 0.1587]]}}, "values": {"formation_energy_eV_per_atom": -0.139, "energy_above_hull_meV_per_atom": 6, "cohesive_energy_eV_per_atom": 3.0, "band_gap_eV": 0.0, "states_at_fermi_level_per_eV_per_atom": 0.24, "unenhanced_sommerfeld_coefficient_mJ_per_K2_per_mol_of_atoms": 0.57, "density_g_per_cm3": 8.38, "volume_Å3_per_atom": 24.77, "magnetic_order": "none", "formation_energy_with_spin_orbit_eV_per_atom": -0.121, "band_gap_with_spin_orbit_eV": 0.0, "states_at_fermi_level_with_spin_orbit_per_eV_per_atom": 0.21, "dimensions_of_bonding": 3, "is_polar": false, "nearest_neighbours_Å": {"Ag–Te": 2.84, "Tl–Ag": 3.49, "Tl–Te": 3.51}, "neighbours": {"Tl1": "8 Te at 3.51 Å [TlTe₈ cube]", "Tl2": "8 Ag (4 at 3.49 and 4 at 3.69 Å) and 8 Te (4 at 3.54 and 4 at 3.70 Å) [TlTe₈ square antiprism]", "Ag1": "4 Te (2 at 2.88 and 2 at 3.02 Å), 5 Ag (1 at 2.94 and 4 at 2.96 Å) and 2 Tl at 3.69 Å", "Ag2": "4 Te (1 at 2.84, 2 at 2.96 and 1 at 3.11 Å), 6 Ag (2 at 2.90, 2 at 2.96 and 2 at 3.32 Å) and 1 Tl at 3.49 Å", "Te1": "12 Ag at 3.11 Å", "Te2": "6 Ag (3 at 2.84 and 3 at 3.02 Å) and 4 Tl (1 at 3.51 and 3 at 3.70 Å)", "Te3": "6 Ag (2 at 2.88 and 4 at 2.96 Å) and 2 Tl at 3.54 Å"}, "lowest_mixture_of_other_formulas": [{"formula": "Tl4Ag18Te11", "space_group": "I4mm", "share_of_atoms": 0.888, "formation_energy_eV_per_atom": -0.154, "structure_is_from": "the Materials Project"}, {"formula": "Ag2Te", "space_group": "P2_1/c", "share_of_atoms": 0.104, "formation_energy_eV_per_atom": -0.081, "structure_is_from": "the Materials Project"}, {"formula": "Te", "share_of_atoms": 0.008}], "energy_above_that_mixture_meV_per_atom": 6}, "measured": ["Measured at an unlisted temperature: a = 18.731 Å (Zeitschrift für Kristallographie 162, 136, 1983; COD 8103410). The relaxed volume is 2.0% smaller. In the measured cell, the relaxed fractional coordinates put every atom within 0.08 Å of its measured place.", "Measured: volume 25.28 Å³/atom (diffraction)."], "notes_on_the_results": {"notes": ["Through its 8 Te, Tl1 shares faces with 6 Tl, edges with 12 Ag, and corners with 24 Ag. Through its 8 Te, Tl2 shares faces with 1 Tl and 8 Ag, edges with 4 Tl, and corners with 4 Tl and 24 Ag. Through its 4 Te, Ag1 shares faces with 2 Tl, edges with 1 Tl and 5 Ag, and corners with 4 Tl and 10 Ag (Ag–Te–Ag 91 to 120°). Through its 4 Te, Ag2 shares a face with 1 Tl, edges with 6 Ag, and corners with 5 Tl and 14 Ag (Ag–Te–Ag 90 to 175°).", "The relaxed crystal is itself among the listed phases, one from the Materials Project, and the Materials Project or the COD lists a sample in its space group.", "No lower state came from starting with parallel spins."], "on_the_method": {"known_error": "On compounds with a large volume per atom in our tests, it missed measured formation enthalpies by 0.06 eV per atom and volumes by 1.7% on average. Its competing phases and elements may have used any of our builds. Put on one zero, their energies agreed within 0.13 meV per atom in nine of ten, but about one magnetic run in fifty ended in another state."}}, "run_times": {"relaxation_and_ground_state": ["The learned potential PET-MAD, first guess at the structure, which DFT may not use (65 atoms): 14 s on 4 vCPUs (AMD EPYC).", "Our DFT code, r²SCAN+rVV10 single point, 4 runs (65 atoms): from 10 s (3×3×3 k-mesh, light settings) to 24 s (3×3×3 k-mesh, spin-polarised, light settings) on 16 vCPUs (AMD EPYC), summing to 75 s.", "Our DFT code, r²SCAN+rVV10 relaxation, 2 runs (65 atoms): 38 s (3×3×3 k-mesh, 6 steps) and 40 s (4×4×4 k-mesh, 2 steps) on 16 vCPUs (AMD EPYC).", "Our DFT code, r²SCAN+rVV10 single point with band energies (65 atoms, 3×3×3 k-mesh, bands at 22 k-points): 95 s on 16 vCPUs (Intel Xeon).", "Our DFT code, r²SCAN+rVV10 single point with density of states (65 atoms, 16 k-points, 128-point k-mesh for the density of states): 21 s on 16 vCPUs (AMD EPYC).", "Our DFT code, r²SCAN+rVV10+SOC single point with density of states (65 atoms, 16 k-points, 128-point k-mesh for the density of states): 2.2 min on 16 vCPUs (AMD EPYC).", "Together these used 1.8 vCPU-hours."]}}